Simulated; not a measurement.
{"property": "capture of carriers at a defect's level", "host": "tetragonal SrTiO₃", "formula": "SrTiO3", "space_group": "I4/mcm", "defect": "Au on a site of Ti", "symbol": "Au_Ti", "level": "(-1/-2)", "series": ["Capture at the levels of Au_Ti in tetragonal SrTiO₃", "Capture at the (-1/-2) level of Au_Ti in tetragonal SrTiO₃, alone and with a neighbouring defect", "Capture at the (-1/-2) level of defects on a site of Ti in tetragonal SrTiO₃", "Capture at the (-1/-2) level of Au on a cation's site, in several hosts"], "method": "Every value is calculated by DFT, and not measured, in our plane-wave PAW DFT code. Each is under its method's name: the screened hybrid HSE06; DD-r²SCAN, which is r²SCAN with a share of 1/ε∞ = 0.177 of unscreened exact exchange; the middle-range hybrid HISS; or plain r²SCAN, whose gap is too narrow. The cell has 130 sites, on r²SCAN's lattice, with one mean-value k-point and smooth cutoffs centred on 510 eV (HSE06 and HISS) and 540 eV (DD-r²SCAN and r²SCAN). Each charge's start came from a search of many sites, shapes and spins in r²SCAN and HSE06. HSE06 relaxed those starts. To find two states that a downhill path joins, one charge's structure is then given the other charge and relaxed. Each method relaxed both states at those spins, and followed each along the line through the minima, with closed shells kept unpolarised. Lower electronic states were searched for at both minima's structures, and not at the other points. The points take a looser SCF tolerance than the default, which moved a test's energy by under 0.2 meV. Where the carrier leaves its orbital on the defect, the difference of the two curves is extended as a straight line. Levels have Kumagai and Oba's correction (Phys. Rev. B 89, 195205), and count from that method's own band edges. The ions beyond the cell are added, as a second vibration that a point charge displaces, to the relaxation energies, Huang–Rhys factors, light, barriers and cross-sections. Cross-sections follow Alkauskas, Yan and Van de Walle (Phys. Rev. B 90, 075202), on each method's anharmonic curves. All take HSE06's electron–phonon coupling with the bands within 26 meV of the edge, uncorrected for the cell's charge, and a point charge's Sommerfeld factor at HSE06's harmonic mean mass. That analysis is by our own code. There is no spin–orbit coupling, dispersion term, vibrational entropy or narrowing of the gap by vibrations.", "lab_check": {"result": "This kind missed most of the marks that were set before it was compared with measurements. Only its levels passed. The figures are HSE06's, mostly for Si, Ge and GaN, and no gate oxide or silicon nitride was checked.", "levels": "Passed in HSE06 and DD-r²SCAN, and missed in the other two. 55 of 57 were found, and missed by 0.13 eV on average (10% of the gap), and by up to 0.67. DD-r²SCAN's missed by 0.13, HISS's by 0.18 and r²SCAN's by 0.28. Differences within a host missed by 0.14 eV, which is 90% of their mean size, though those over 0.2 eV had the right sign in 93% of pairs. The only three in oxides (Ga₂O₃ and ZnO) were all about 0.4 eV too shallow (34 to 71% of their depth). HSE06's gaps of GaN and AlN are 8% too narrow, and the other hybrids' 5 to 16% too wide. Oxides' gaps may be further off.", "relaxation_energies": "Missed. 20 were too large by 0.17 eV on average (53% of the measured mean), as an offset and not a factor, and the other hybrids' were larger still. In GaN about 0.07 eV of that comes from how the measured ones are defined. Changes within a host were good to 28%, and those over 0.1 eV had the right sign in 96% of pairs. Ten phonon energies were 37% too low, largely as they leave out the ions beyond the cell.", "light": "Missed. All 16 energies were too low, by 0.45 eV on average (17%; DD-r²SCAN's missed by 12% and HISS's by 11%) and by up to 1.3 in ZnO, though changes over 0.2 eV within a host all had the right sign. Ten widths in GaN were within 11% on average, but their order was unreliable.", "cross_sections": "Missed badly. 30 of 44 got a value. The 16 that release under three times their relaxation energy were off by a median factor of 10, and by up to 10⁵. The other 14 were off by a median factor of about 6,000, and by up to 10¹⁰ or more, nearly all too low, as were all 7 at attractive centres.", "barriers": "Missed. The cross-sections' own had a value for only 11, which missed by 0.02 eV on average, or as much as their size. Of the 16 classical barriers on the curves, 8 were under 0.1 eV, and the rest were 0.12 to 2.3 eV. So a high barrier or a small cross-section here doesn't show that the real capture is slow."}, "known_error": "A random sample, of 69 levels of 25 defects, was repeated in HSE06 in a cell about twice as large, at one k-point. In gaps over 2 eV the levels moved by 0.3% of the gap on average, the relaxation energies by 1.5% of their mean and the barriers by 5% of theirs. In narrower gaps those were 1.3%, 7% and 27%, the last mostly in a few cases. Cross-sections typically moved under twofold, but at worst by over 10⁵ (in Ge). By the later, fuller set of those repeats, about one in nine distances between the minima, and one in seven Huang–Rhys factors, moved by 10% or more. Searching 26 crossings in all coordinates changed their barriers by about 20% of their mean, and lowered 5 by over 0.1 eV. In a small cell, VASP's HSE06 repeated 172 sums of the two relaxation energies to 0.3% of their mean in the wider gaps, and to 0.5% in the narrower. In one more it ended in another electronic state, and was 55% higher. A barrier that rests on an extended curve is rough. Searching 47 defects again, with three times the random moves, found a state that was over 0.1 eV lower at 5 of their 154 stable charges (3%), all in oxides.", "definitions": "Q is the mass-weighted distance along the straight line from the higher charge's minimum (x = 0) to the lower's (x = 1). A charge's relaxation energy is its energy at the other's structure above its own minimum. Its phonon energy is from the cell's curvature along Q about that minimum, and its Huang–Rhys factor counts the phonons in its relaxation. A barrier on the curves is the least classical energy at which the two states meet, with the carrier at its band's edge. Tunnelling or a crossing off the line can make a real activation energy far lower, and a repulsive centre's field adds to it. Marcus's is (released − λ)²/4λ, for the mean relaxation energy λ, where the two are within twofold. A capture is inverted if it releases more than the final charge's relaxation energy. Light's energies are vertical ones, between the level and that band's edge. They're given where they lie in the gap and both charges keep the carrier on the defect, and don't show that it glows. A width is at half height, for a Gaussian. It takes one vibration along the line for all those in the cell, and so is narrower than they would give wherever soft and stiff ones both take part. A cross-section is for direct capture by many phonons alone, into one final structure, and is the coefficient over √(3kT/m), with the density-of-states mass. It leaves out capture through excited or hydrogen-like states, other vibrations, Auger capture and light, so a real one can be far larger. The carrier is taken to be in its band, though many oxides trap holes by themselves. A host's atom between the sites, with an empty site beside it, has sometimes just swung aside by about 1 Å, with its bonds whole. A small v is a vacancy.", "notes_with_values_in_HSE06_unless_they_name_another_method": ["This host has a very soft polar vibration, so its values depend more than most on the cell and the lattice.", "Some of these results are doubtful; see the notes after them."], "band_gap_eV": {"HSE06": 3.35, "DD-r²SCAN": 3.75, "HISS": 4.06, "r²SCAN": 2.3}, "level_above_valence_band_eV": {"HSE06": 2.51, "DD-r²SCAN": 2.66, "HISS": 2.95, "r²SCAN": 1.93}, "distance_between_the_minima_u½Å": {"HSE06": 1.93, "DD-r²SCAN": 1.96, "HISS": 3.06, "r²SCAN": 3.14}, "longest_move_of_an_atom_Å": {"HSE06": 0.16, "DD-r²SCAN": 0.15, "HISS": 0.33, "r²SCAN": 0.38}, "part_of_each_relaxation_energy_from_ions_beyond_the_cell_eV": 0.31, "states": [{"charge": -1, "net_spin_μB": 0, "structure_in_HSE06": "One Au lies on a 6-fold site of Ti, with 6 O at 1.98 to 2.35 Å.", "relaxation_energy_eV": {"HSE06": 1.24, "DD-r²SCAN": 1.24, "HISS": 1.39, "r²SCAN": 1.02}, "phonon_energy_meV": {"HSE06": 48, "DD-r²SCAN": 47, "HISS": 33, "r²SCAN": 28}, "Huang_Rhys_factor": {"HSE06": 23.0, "DD-r²SCAN": 23.0, "HISS": 36.0, "r²SCAN": 29.0}}, {"charge": -2, "net_spin_μB": 1, "structure_in_HSE06": "One Au lies on a 6-fold site of Ti, with 6 O at 2.09 to 2.33 Å.", "relaxation_is_a_rough_one_from_an_extended_curve_in": "r²SCAN", "relaxation_energy_eV": {"HSE06": 1.27, "DD-r²SCAN": 1.27, "HISS": 1.45, "r²SCAN": 0.99}, "phonon_energy_meV": {"HSE06": 47, "DD-r²SCAN": 47, "HISS": 33, "r²SCAN": 28}, "Huang_Rhys_factor": {"HSE06": 24.0, "DD-r²SCAN": 24.0, "HISS": 38.0, "r²SCAN": 28.0}}], "electron_capture": {"reaction": "Au_Ti(-1) + e⁻ → Au_Ti(-2)", "centre": "repulsive", "energy_released_eV": {"HSE06": 0.84, "DD-r²SCAN": 1.1, "HISS": 1.11, "r²SCAN": 0.37}, "barrier_on_the_curves_eV": {"HSE06": 0.04, "DD-r²SCAN": 0.01, "HISS": 0.02}, "Marcus's_barrier_eV": {"HSE06": 0.03, "DD-r²SCAN": 0.01, "HISS": 0.02, "r²SCAN": 0.1}, "absorbed_light_that_frees_the_carrier_eV": {"HSE06": 2.09, "DD-r²SCAN": 2.34, "HISS": 2.5, "r²SCAN": 1.39}, "doubts_on_the_cross_section": "With the coupling at Au_Ti(-1) instead, HSE06 gives 3.2e-15 cm².", "direct_multiphonon_cross_section_at_300_K_cm²": {"HSE06": 2.5e-16, "DD-r²SCAN": 7.2e-16}, "its_range_among_the_hybrids_in_decades": 0.5, "in_HSE06": {"coupling_eV_per_u½Å": 0.013, "coupling_taken_at": "Au_Ti(-2)", "Sommerfeld_factor_at_300_K": 0.83, "coefficient_at_300_K_cm³_per_s": 2.9e-09, "cross_section_cm²": {"150 K": 3e-16, "450 K": 2.3e-16}, "its_activation_energy_near_300_K_eV": -0.01}}, "hole_capture": {"reaction": "Au_Ti(-2) + h⁺ → Au_Ti(-1)", "centre": "attractive", "energy_released_eV": {"HSE06": 2.51, "DD-r²SCAN": 2.66, "HISS": 2.95, "r²SCAN": 1.93}, "barrier_rests_on_an_extended_curve_in": "HSE06 and DD-r²SCAN", "Marcus's_barrier_eV": {"HSE06": 0.31, "DD-r²SCAN": 0.39, "HISS": 0.41, "r²SCAN": 0.21}, "emitted_light_eV": {"HSE06": 1.27, "DD-r²SCAN": 1.41, "HISS": 1.55, "r²SCAN": 0.91}, "its_width_at_0_K_eV": {"HSE06": 0.61, "DD-r²SCAN": 0.61, "HISS": 0.57, "r²SCAN": 0.49}, "doubts_on_the_cross_section": "An attractive centre often captures much faster through its hydrogen-like states.", "direct_multiphonon_cross_section_at_300_K_cm²": {"HSE06": 1.6e-18, "DD-r²SCAN": 2.9e-19}, "its_range_among_the_hybrids_in_decades": 0.7, "in_HSE06": {"coupling_eV_per_u½Å": 0.012, "coupling_taken_at": "Au_Ti(-1)", "Sommerfeld_factor_at_300_K": 1.7, "coefficient_at_300_K_cm³_per_s": 1e-11, "cross_section_cm²": {"150 K": 1e-18, "450 K": 3.8e-18}, "its_activation_energy_near_300_K_eV": 0.04}}, "agreement_between_methods": {"the_level_lies": {"in the gap's upper half": "HSE06, DD-r²SCAN, HISS and r²SCAN"}, "the_lower_barrier_on_the_curves_is": {"the electron's": "HSE06, DD-r²SCAN, HISS and r²SCAN"}, "the_electron's_capture_is": {"not inverted": "HSE06, DD-r²SCAN, HISS and r²SCAN"}, "the_hole's_capture_is": {"inverted": "HSE06, DD-r²SCAN, HISS and r²SCAN"}, "range_of_λ_among_the_hybrids_as_percent_of_its_mean": 13}, "atoms_in_HSE06": {"orbital_that_takes_the_carrier": "By Löwdin's projections at x = 0.5 and one k-point, which can make like atoms differ, it has 41% on Au1 (mostly d), 10% on O2 (mostly p), 10% on O1 (mostly p), 9% on O4 (mostly p) and 9% on O3 (mostly p), and 4% on the half of the atoms that is furthest from the defect.", "bonds_and_near_distances_that_change_most_Å_from_-1_to_-2": ["O2–Ti3 1.970 → 1.836", "O4–Au1 2.005 → 2.138", "Ti2–O1 1.970 → 1.837", "O3–Au1 2.005 → 2.130", "O2–Au1 1.981 → 2.097", "O1–Au1 1.979 → 2.093"], "columns": "atom | place at x = 0, in Å from the defect's middle | move to x = 1, in Å | moments at x = 0 and 1, in μB | Bader charges likewise", "nearest_atoms": ["Au1 | 0.00 0.00 0.00 | 0.01 -0.03 -0.01 | 0.00 0.55 | 1.30 1.01", "O1 | 1.37 -1.41 0.24 | 0.08 -0.10 0.09 | 0.00 0.09 | -1.22 -1.24", "O2 | -1.42 -1.37 -0.20 | -0.11 -0.07 -0.03 | 0.00 0.09 | -1.23 -1.25", "O3 | 1.43 1.39 0.22 | 0.09 0.06 0.05 | 0.00 0.08 | -1.22 -1.24", "O4 | -1.38 1.44 -0.20 | -0.04 0.10 -0.04 | 0.00 0.08 | -1.23 -1.24", "O5 | -0.41 0.17 2.30 | -0.03 -0.05 -0.03 | 0.00 0.00 | -1.23 -1.22", "O6 | 0.38 0.23 -2.30 | 0.02 0.01 0.03 | 0.00 0.00 | -1.23 -1.23", "Sr1 | 0.00 2.72 1.97 | 0.00 -0.01 -0.01 | 0.00 0.00 | 1.64 1.64", "Sr2 | 0.00 -2.78 1.94 | -0.01 0.00 0.01 | 0.00 0.00 | 1.64 1.63", "Sr3 | 2.77 -0.02 1.95 | 0.01 0.00 0.00 | 0.00 0.00 | 1.63 1.63", "Sr4 | -0.03 2.73 -2.01 | 0.00 0.00 0.00 | 0.00 0.00 | 1.64 1.63", "Sr5 | -0.03 -2.78 -1.97 | -0.01 -0.01 0.00 | 0.00 0.00 | 1.64 1.63", "Sr6 | -2.77 -0.01 -1.99 | -0.01 0.01 0.01 | 0.00 0.00 | 1.64 1.63", "Sr7 | 2.81 0.00 -1.98 | 0.01 0.00 0.00 | 0.00 0.00 | 1.63 1.63", "Ti1 | 2.76 2.75 -0.07 | 0.00 -0.01 0.00 | 0.00 0.03 | 2.40 2.38", "Ti2 | 2.75 -2.79 -0.05 | -0.01 0.02 0.01 | 0.00 0.03 | 2.40 2.38", "Ti3 | -2.78 -2.79 -0.05 | -0.01 0.02 -0.01 | 0.00 0.02 | 2.39 2.39"]}, "curves_in_HSE06": {"columns": "x | Q in u½Å | the cell's energy in eV above its own minimum, of Au_Ti(-1) | of Au_Ti(-2). Brackets mark a point that the curve leaves out, as one charge's electrons are changing their state there or before it, and a dash one that wasn't obtained.", "points": ["-1.48 | -2.85 | 2.624 | –", "-1.11 | -2.15 | 1.419 | –", "-0.75 | -1.45 | 0.616 | –", "-0.38 | -0.73 | 0.151 | (1.335)", "0.00 | 0.00 | 0.000 | 0.954", "0.25 | 0.48 | 0.061 | 0.545", "0.50 | 0.96 | 0.241 | 0.244", "0.75 | 1.45 | 0.532 | 0.061", "1.00 | 1.93 | 0.929 | 0.000", "1.38 | 2.66 | 1.726 | 0.142", "1.78 | 3.43 | (2.718) | 0.606", "2.17 | 4.19 | (3.826) | 1.406", "2.60 | 5.01 | – | 2.431"]}, "host_crystal": {"primitive_cell_Å": ["-5.5178 0.0000 0.0000", "0.0000 -5.5178 0.0000", "2.7589 2.7589 3.9129"], "supercell_matrix": [[-2, 1, 0], [-1, -1, 1], [2, 1, 3]], "nearest_image_Å": 12.3, "means_over_directions_in_r²SCAN": {"optical_permittivity": 5.65, "static_permittivity": 335.0, "mean_longitudinal_optical_phonon_meV": 91}, "masses_of_one_band_and_valley_in_HSE06": {"electron": {"density_of_states": 1.0, "harmonic_mean": 0.59}, "hole": {"density_of_states": 3.2, "harmonic_mean": 1.2}}}, "notes_on_the_results": {"notes_with_values_in_HSE06_unless_they_name_another_method": ["Au_Ti(-2) is never the lowest charge (a negative U), by at least 0.13 eV: -1 and -3 are equal at 2.40 eV from the valence band's edge.", "In HISS and r²SCAN an atom ended over 0.25 Å from its start, so the values are for another structure than HSE06's.", "In the search for starts, HSE06's perfect cell of this host gained energy by distorting, and a defect's two charges may take unequal parts of that gain."]}, "run_times": ["HSE06 relaxation and search for lower electronic states in our DFT code, 3 runs (130 atoms): 30 to 36 s each on one H100.", "HSE06 in our DFT code: both charges' relaxations, the points of both curves, and the searches for lower electronic states (130 atoms): 191 s on one H100.", "HSE06 relaxation of the perfect supercell, and band edges in the primitive cell, in our DFT code (130 atoms): 22 s on one H100.", "HSE06 electron–phonon couplings with the band edges in our DFT code (130 atoms): 110 s on one H100.", "DD-r²SCAN in our DFT code: both charges' relaxations, the points of both curves, and the searches for lower electronic states (130 atoms): 254 s on one H100.", "DD-r²SCAN relaxation of the perfect supercell, and band edges in the primitive cell, in our DFT code (130 atoms): 32 s on one H100.", "HISS in our DFT code: both charges' relaxations, the points of both curves, and the searches for lower electronic states (130 atoms): 283 s on one H100.", "HISS relaxation of the perfect supercell, and band edges in the primitive cell, in our DFT code (130 atoms): 38 s on one H100.", "r²SCAN in our DFT code: both charges' relaxations, the points of both curves, and the searches for lower electronic states (130 atoms): 867 s on 32 vCPUs (AMD EPYC 9755).", "r²SCAN relaxation of the perfect supercell, and band edges in the primitive cell, in our DFT code (130 atoms): 18 s on 32 vCPUs (Intel Xeon)."]}